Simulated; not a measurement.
{"film": "amorphous In–Zn oxide (In:Zn = 5:1)", "defect": "an oxygen vacancy", "method": "Plane-wave PAW DFT in VASP 6.6.1, with the potentials In_d, Ga_d_GW, Zn, O and H, at 450 eV, in a periodic amorphous cell of about 72 metal atoms, made self-consistent at the one k-point (¼, ¼, ¼). Each run begins with a rough one in PBEsol, which in a charged cell gives a BRMIX warning, as it starts from neutral atoms. Every run is a single point at a structure that r²SCAN relaxed in our DFT code, in a cell that a learned potential had quenched. A defect's structure is a minimum from a search about one site. It needn't be the lowest there, nor its charge the stable one. The cell has one defect for about 100 O, and a uniform background cancels any charge. Its O are matched to the perfect film's by the least movement, which also names any vacant site, and a distance from the defect is from the nearest of that site and its H. r²SCAN and LAK are meta-GGAs, and HSE06 is a screened hybrid. A quadrupole coupling, as NMR sees it, is C_Q = eQV_zz/h, where V_zz is the largest principal value in size of the electric field gradient at the nucleus, with the atoms at rest and no spin. η is that tensor's asymmetry, from 0 to 1, and near 1 the sign of C_Q means little. Q is 2.85783 for ²H, −25.58 for ¹⁷O, 772 for ¹¹⁵In, 107 for ⁷¹Ga and 122 for ⁶⁷Zn, in mb (Pyykkö, Mol. Phys. 116, 1328, 2018), the last good to 8%. The cores are frozen, so their polarisation is left out. The atoms described are any H, any hydroxyl's O, the nearest metal to any H on metal and, where electrons are trapped, the nearby metal or pair of metals whose spheres gain most s electrons in r²SCAN. Beside an H, those must also match the metals that hold the electrons in our DFT code. If that leaves no O or no metal, the most changed one is added, which is that within 4 Å whose 1s level the defect moves most, up or down. In, Ga and Zn count as bonded to O within 2.65, 2.35 and 2.5 Å, and to H within 2.45, 2.2 and 2.25, and H to O within 1.3.", "film's_making": "The film is modelled by 7 cubic, periodic and stoichiometric cells of 174 atoms, with no surface and no hydrogen of their own. A learned potential cooled each from a melt, at 30 K/ps from 1,900 to 700 K, at no pressure. Most compositions were cooled more slowly, but those like this one then tend to crystallise. 1 more of this film's cells was dropped for beginning to crystallise. r²SCAN relaxed the cells to zero pressure, though a cube keeps a shear stress of about 1 GPa, and aged them: it put a vacancy (neutral, and +2) or a proton at each O, or a hydride beside each metal atom, relaxed, undid that and relaxed again, and kept any form that was over 0.04 eV lower with no O–O or metal–metal bond. A wider search can still find lower ones. A sputtered or ALD film isn't made so, and its structure may differ.", "known_errors": "Against PySCF's r²SCAN with all electrons in 11 small molecules, the gradients at In, Ga and Zn were on average 10 to 12% too small with the usual potentials, and 2 to 4% with semicore ones, which free the next s and p shells. With either they were about 4% too small at O, and 3% too large at H. In four cells of amorphous InGaZnO₄, semicore potentials raised In's by 10%, Ga's by 9% and Zn's by 4%. No value here is corrected for that. In five defects' cells with the usual potentials, a cutoff of 600 eV or four k-points moved an element's in r²SCAN by under 1% on average. No larger cell was tried, and no second code has repeated a film.", "lab_check": "Against seven measured couplings of Zn, Ga and O in crystalline oxides and hydroxides, r²SCAN's median miss was 20%, which misses our bar of 15%, LAK's 20% and HSE06's 18%. r²SCAN's were 20 to 26% too small at three Ga, 43% at the one Zn, and up to 17% too large at three O. With semicore potentials, which we tried afterwards, its median miss was 18%. We found none at In or H, or in a film.", "series": "Quadrupole couplings: oxygen vacancies in amorphous In–Zn oxide (In:Zn = 5:1)", "cell": {"name": "cell 3, site 139", "atoms_with_no_defect": "In60 Zn12 O102", "side_Å": 13.24, "film's_density_g/cm³": 6.63}, "charge": "0", "metals_about_the_vacant_site_in_the_perfect_film": "In3Zn", "atoms_within_4_Å_of_the_defect_or_described_below,_by_their_numbers_in_this_cell,_xyz_in_Å": "the vacant site: 0.00 0.00 0.00; In 47: 0.39 -1.17 1.54; In 22: -1.18 -1.49 -1.01; In 20: 1.15 0.76 -2.07; O 170: -0.77 -0.21 -2.66; O 97: 2.63 0.86 -0.40; O 159: -0.71 -2.82 0.54; O 84: -2.90 -0.30 -0.87; O 151: -0.29 2.26 -2.12; O 119: 1.89 -2.41 0.58; O 96: 2.02 -0.18 2.48; O 80: -0.69 2.82 1.40; O 146: -2.51 0.25 2.08; Zn 65: -2.46 1.95 1.16; In 50: 2.60 1.62 1.64; In 23: 3.14 -1.33 -0.73; O 123: 0.11 -2.73 -2.34; In 3: -2.41 1.23 -2.40; In 29: -0.74 3.59 -0.57; O 72: 2.49 -0.77 -2.65; O 113: -2.63 2.58 -0.71; O 81: -0.38 -1.88 3.35; Zn 69: -2.23 -1.68 2.84", "about_this_form": ["In r²SCAN this form's highest filled level lies over the conduction edge or within 0.3 eV of it, so in a larger cell the band may take its electrons."], "nuclei": [{"nucleus": "¹⁷O of atom 80", "is": "the most changed O within 4 Å", "neighbours_(and_how_many_O_each_metal_has)": "Zn at 1.99 Å (4 O), In at 2.11 Å (6 O), In at 2.12 Å (5 O)", "from_the_defect_Å": 3.23, "in_the_perfect_film": "Zn at 2.07 Å (4 O), In at 2.20 Å (5 O), In at 2.21 Å (6 O), In at 2.27 Å (5 O)", "moved_from_there_Å": 0.63, "in_the_perfect_film_in_r²SCAN": {"C_Q_MHz": 2.56, "η": 0.85}, "C_Q_MHz": {"r²SCAN": 4.65, "LAK": 4.3, "HSE06": 4.96}, "η": {"r²SCAN": 0.55, "LAK": 0.56, "HSE06": 0.56}}, {"nucleus": "¹¹⁵In of atom 47", "is": "a metal with a share of the trapped electrons", "neighbours": "O at 2.10, 2.13, 2.17 and 2.22 Å; nearest metal Zn at 2.98 Å", "from_the_defect_Å": 1.97, "in_the_perfect_film": "O at 2.07, 2.10, 2.11, 2.13 and 2.16 Å; nearest metal Zn at 3.02 Å", "moved_from_there_Å": 0.23, "s_electrons_gained_in_r²SCAN": 0.09, "in_the_perfect_film_in_r²SCAN": {"C_Q_MHz": 246, "η": 0.07}, "C_Q_MHz": {"r²SCAN": 193, "LAK": 179, "HSE06": 198}, "η": {"r²SCAN": 0.12, "LAK": 0.17, "HSE06": 0.13}}], "other_atoms_within_4_Å": {"columns": "the atom (and its neighbours), its distance from the defect in Å, C_Q in MHz in the perfect film in r²SCAN, the same here in r²SCAN, LAK and HSE06, and η here in r²SCAN", "rows": ["In 22 (5 O, was 6 O) 2.15 -148 -220 -214 -234 0.74", "In 20 (5 O, was 6 O) 2.49 -240 -272 -268 -286 0.44", "O 170 (In4) 2.78 -2.52 -2.88 -2.72 -2.95 0.50", "O 97 (In4) 2.80 1.71 -1.97 -1.77 -2.17 0.79", "O 159 (In4) 2.96 -1.40 -2.73 -2.46 -2.46 0.41", "O 84 (In4) 3.05 -1.49 2.05 1.90 2.11 0.32", "O 151 (In4) 3.11 2.59 3.37 3.26 3.40 0.39", "O 119 (In4) 3.12 1.26 -1.28 -1.26 -1.26 0.53", "O 96 (In3) 3.21 5.08 5.39 4.89 5.67 0.25", "O 146 (InZn3) 3.27 2.03 2.75 2.64 2.99 0.82", "Zn 65 (4 O) 3.35 -18.3 35.9 36.9 36.4 0.42", "In 50 (5 O) 3.47 327 281 277 294 0.79", "In 23 (6 O) 3.49 322 286 284 299 0.66", "O 123 (In4) 3.60 1.62 1.89 1.85 1.94 0.71", "In 3 (7 O) 3.62 170 176 176 186 0.91", "In 29 (5 O) 3.71 144 117 115 -124 0.98", "O 72 (In4) 3.72 -2.38 -2.30 -2.18 -2.32 0.60", "O 113 (In3Zn) 3.75 -3.03 2.52 2.33 2.67 0.57", "O 81 (In2Zn) 3.86 3.65 3.88 3.50 4.10 0.62", "Zn 69 (4 O) 3.99 21.2 24.6 25.0 24.9 0.72"]}, "run_times": ["r²SCAN ground state, with core levels and field gradients, in VASP, 2 runs (173 to 174 atoms): 589 to 604 s each on 16 vCPUs (AMD EPYC).", "LAK ground state, with core levels and field gradients, in VASP (173 atoms): 907 s on 16 vCPUs (AMD EPYC).", "HSE06 ground state, with core levels and field gradients, in VASP (173 atoms): 2,549 s on 16 vCPUs (AMD EPYC)."]}